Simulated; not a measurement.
{"formula": "Ti3PdC2", "space_group": "P6_3/mmc", "property": "Bader charges", "method": {"name": "r²SCAN, with Bader's analysis of the density", "program": "our DFT code", "known_error": "In our tests on over 100 crystals, our DFT code's and VASP's mean charges of an element differed by 0.01 e in the median, and by about 0.3 e at most, in perchlorates, where our DFT code's match a calculation with all the electrons."}, "notes": ["Sites are numbered by element in the order of the structure's list, and are given only where an element's atoms differ by 0.05 e or more.", "A Bader charge is not an oxidation state: in a salt it's usually smaller, and in an alloy it also counts how the atoms share the space.", "Our own script averages the atoms' charges, and gives any maximum of the density on a bond between two like atoms of a non-metal or metalloid to those atoms.", "Electrons between the atoms, as in an electride, count as an atom's unless the density has a maximum there."], "structure": {"cell": {"a": 3.053, "c": 18.059}, "sites": [["Ti", "2a", 0, 0, 0], ["Ti", "4f", "1/3", "2/3", 0.1331], ["Pd", "2b", 0, 0, 0.25], ["C", "4f", "1/3", "2/3", 0.5718]], "relaxed_in": "r²SCAN", "starting_structure": "a calculated one, made by putting other elements into a structure from the Materials Project or the Crystallography Open Database and relaxing it with the learned potential PET-OMat"}, "values": {"mean_charges_e": {"Ti": 1.64, "Pd": -1.07, "C": -1.93}, "charges_of_unlike_sites_e": {"Ti1": 1.74, "Ti2": 1.59}, "mean_basin_volumes_Å3": {"Ti": 8.7, "Pd": 21.4, "C": 12.7}}, "ground_state": {"method": "r²SCAN", "program": "our DFT code", "energy_above_hull_meV_per_atom": 25, "magnetic_order": "none"}, "run_times": {"this_property": ["Our DFT code, r²SCAN single point with Bader charges (12 atoms, 768 k-points): 16 s on 4 vCPUs (AMD EPYC)."]}}